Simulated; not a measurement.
{"formula": "LaNbO4", "space_group": "P2/c", "property": "infrared spectrum", "method": {"name": "r²SCAN, from the harmonic vibrations at Γ and the Born charges", "program": "dft", "known_error": "In our tests of r²SCAN on 200 measured infrared and Raman lines of 41 crystals, half of the frequencies were within 1.6% and nine in ten within 7%, soft ones worst, but no intensity was compared with a measurement."}, "notes": ["By symmetry, the optical modes are 8Ag + 10Bg, seen in Raman spectra alone; and 7Au + 8Bu, seen in infrared spectra alone.", "Only a few kinds of bond are examined in naming a mode's motion, so it may also stretch others.", "The lines are at their harmonic, transverse frequencies. Stability away from Γ wasn't calculated. Intensities are areas, averaged over directions and for a mole of the formula as it's written. A relative one has the largest as 100, and is null where symmetry forbids the line. Brackets give the direction of the field that is absorbed. Only the main shares of the kinetic energy are given.", "The remaining notes are on the crystal's structure and ground state.", "In a wide-gap oxide of Ti, V, Nb, Ta, Mo or W, the gap in r²SCAN is typically 0 to 15% below the measured edge of absorption, by our tests."], "caution": "The crystal's structure or ground state is in some doubt; see the notes after the results.", "structure": {"cell": {"a": 5.299, "b": 5.711, "c": 5.496, "beta": 95.76}, "sites": [["La", "2e", 0, 0.2396, 0.25], ["Nb", "2f", 0.5, 0.69, 0.25], ["O", "4g", 0.2627, 0.0981, 0.6105], ["O", "4g", 0.275, 0.4393, 0.9834]], "relaxed_in": "r²SCAN", "starting_structure": "a calculated one from the Alexandria database"}, "values": {"infrared_active_lines": 15, "strongest_line_cm-1": 638, "its_intensity_km_per_mol": 1663, "total_intensity_km_per_mol": 6998, "highest_polar_longitudinal_frequency_cm-1": 825, "lines": [{"frequency_cm-1": 109, "symmetry": "Bg", "relative_intensity": null, "raman_active": true, "kinetic_energy": "La 69%, Nb 24%"}, {"frequency_cm-1": 122, "symmetry": "Ag", "relative_intensity": null, "raman_active": true, "kinetic_energy": "La 44%, Nb 34%, O 22%"}, {"frequency_cm-1": 128, "symmetry": "Bg", "relative_intensity": null, "raman_active": true, "kinetic_energy": "La 67%, Nb 27%"}, {"frequency_cm-1": 147, "symmetry": "Bg", "relative_intensity": null, "raman_active": true, "kinetic_energy": "O 53%, La 38%"}, {"frequency_cm-1": 153, "symmetry": "Au (∥ b)", "relative_intensity": 9, "raman_active": false, "kinetic_energy": "La 52%, Nb 33%"}, {"frequency_cm-1": 155, "symmetry": "Bu (⊥ b)", "relative_intensity": 8, "raman_active": false, "kinetic_energy": "La 43%, O 37%, Nb 20%"}, {"frequency_cm-1": 172, "symmetry": "Ag", "relative_intensity": null, "raman_active": true, "kinetic_energy": "La 48%, O 45%"}, {"frequency_cm-1": 174, "symmetry": "Bu (⊥ b)", "relative_intensity": 36, "raman_active": false, "kinetic_energy": "O 55%, La 38%"}, {"frequency_cm-1": 184, "symmetry": "Bg", "relative_intensity": null, "raman_active": true, "kinetic_energy": "Nb 52%, O 37%"}, {"frequency_cm-1": 204, "symmetry": "Bu (⊥ b)", "relative_intensity": 0, "raman_active": false, "kinetic_energy": "O 67%, Nb 25%"}, {"frequency_cm-1": 225, "symmetry": "Au (∥ b)", "relative_intensity": 7, "raman_active": false, "kinetic_energy": "O 95%"}, {"frequency_cm-1": 237, "symmetry": "Ag", "relative_intensity": null, "raman_active": true, "kinetic_energy": "O 94%"}, {"frequency_cm-1": 251, "symmetry": "Bu (⊥ b)", "relative_intensity": 24, "raman_active": false, "kinetic_energy": "O 93%"}, {"frequency_cm-1": 271, "symmetry": "Ag", "relative_intensity": null, "raman_active": true, "kinetic_energy": "O 57%, Nb 37%"}, {"frequency_cm-1": 277, "symmetry": "Bu (⊥ b)", "relative_intensity": 10, "raman_active": false, "kinetic_energy": "O 58%, Nb 33%"}, {"frequency_cm-1": 294, "symmetry": "Bg", "relative_intensity": null, "raman_active": true, "kinetic_energy": "Nb 51%, O 38%"}, {"frequency_cm-1": 304, "symmetry": "Au (∥ b)", "relative_intensity": 0, "raman_active": false, "kinetic_energy": "O 99%"}, {"frequency_cm-1": 320, "symmetry": "Bg", "relative_intensity": null, "raman_active": true, "kinetic_energy": "O 97%"}, {"frequency_cm-1": 368, "symmetry": "Au (∥ b)", "relative_intensity": 40, "raman_active": false, "kinetic_energy": "O 82%, Nb 17%"}, {"frequency_cm-1": 372, "symmetry": "Bg", "relative_intensity": null, "raman_active": true, "kinetic_energy": "O 88%"}, {"frequency_cm-1": 381, "symmetry": "Ag", "relative_intensity": null, "raman_active": true, "kinetic_energy": "O 99%"}, {"frequency_cm-1": 387, "symmetry": "Bu (⊥ b)", "relative_intensity": 44, "raman_active": false, "kinetic_energy": "O 86%"}, {"frequency_cm-1": 468, "symmetry": "Bg", "relative_intensity": null, "raman_active": true, "kinetic_energy": "O 95%"}, {"frequency_cm-1": 471, "symmetry": "Ag", "relative_intensity": null, "raman_active": true, "kinetic_energy": "O 98%"}, {"frequency_cm-1": 504, "symmetry": "Au (∥ b)", "relative_intensity": 6, "raman_active": false, "kinetic_energy": "O 97%"}, {"frequency_cm-1": 511, "symmetry": "Bu (⊥ b)", "relative_intensity": 74, "raman_active": false, "kinetic_energy": "O 82%, Nb 18%", "motion": "stretches Nb–O"}, {"frequency_cm-1": 566, "symmetry": "Au (∥ b)", "relative_intensity": 49, "raman_active": false, "kinetic_energy": "O 91%", "motion": "stretches Nb–O"}, {"frequency_cm-1": 593, "symmetry": "Bg", "relative_intensity": null, "raman_active": true, "kinetic_energy": "O 95%", "motion": "stretches Nb–O"}, {"frequency_cm-1": 619, "symmetry": "Ag", "relative_intensity": null, "raman_active": true, "kinetic_energy": "O 90%", "motion": "stretches Nb–O"}, {"frequency_cm-1": 638, "symmetry": "Bu (⊥ b)", "relative_intensity": 100, "raman_active": false, "kinetic_energy": "O 79%, Nb 20%", "motion": "stretches Nb–O"}, {"frequency_cm-1": 639, "symmetry": "Bg", "relative_intensity": null, "raman_active": true, "kinetic_energy": "O 84%, Nb 16%", "motion": "stretches Nb–O"}, {"frequency_cm-1": 764, "symmetry": "Au (∥ b)", "relative_intensity": 14, "raman_active": false, "kinetic_energy": "O 99%", "motion": "stretches Nb–O"}, {"frequency_cm-1": 788, "symmetry": "Ag", "relative_intensity": null, "raman_active": true, "kinetic_energy": "O 94%", "motion": "stretches Nb–O"}]}, "ground_state": {"method": "r²SCAN", "program": "dft", "energy_above_hull_meV_per_atom": 7, "magnetic_order": "none"}, "notes_on_the_results": {"notes": ["The Born charges, as means over directions and each element's atoms, are 4.54 for La, 5.52 for Nb and −2.52 for O. A line's dipole needn't follow from the mean Born charges, since their principal values run from −4.42 to −1.08 for O.", "The remaining notes are on the crystal's structure and ground state.", "The crystal lies 7 meV per atom above another structure of this formula, a measured one (COD 1525401) in space group C2/c."]}, "run_times": {"this_property": ["r²SCAN DFPT Γ-point phonons, permittivity and Born charges with their ground state (12 atoms, 60 k-points, further k-points of its own for the field's response): 22 s on 16 vCPUs (AMD EPYC)."]}}